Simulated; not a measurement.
{"formula": "MoSe2", "space_group": "P6_3/mmc", "property": "a dopant's or impurity's charge states, levels and formation energy", "of": {"defect": "interstitial Ar"}, "series": ["Guests between the atoms in MoSe2 (P6_3/mmc)", "Ar between the atoms in different crystals"], "results": {"r²SCAN+rVV10": {"method": {"name": "r²SCAN+rVV10 supercell at one k-point, searched from several starting structures in PBEsol, corrected for its size, and set against HSE06's band edges, with the energies of the states that are stable or nearly so from a larger supercell of 114 atoms at four k-points", "program": "VASP 6.6.1 for the supercells and the alignment of the band edges, and our DFT code for the host's permittivities, gap in HSE06 and competing phases, with our own scripts for the search, the relaxations and the size correction", "known_error": "As it's run here, against 10 measured levels of interstitials (all in Si or Ge), this method was 0.08 eV off on average, or 7% of the gap (18% at worst), where guessing mid-gap is 27% off. Any that it didn't find in the gap (2) count as at its edge. That passed our mark. The tests of the method as it's run here weren't blind: the calculation, and our rules for which values count, were refined after results on those cases had been seen, though nothing was fitted to them. Formation energies were checked only for 8 interstitial 3d metals in Si, and were 0.43 eV (16%) from measured ones on average, and mostly too low.", "formation_energies": "They are VASP's, all lowered by 0.06 eV, which is our DFT code's difference from it on single points at a charge of 0, each with its own elements. That is because VASP's PAW files here are lighter."}, "values": {"host_band_gap_in_HSE06_eV": 1.39, "stable_charges": [0], "transition_levels": [], "formation_energy_with_fermi_level_at_valence_band_top_eV": {"0": 3.53}, "formation_energy_with_fermi_level_in_mid_gap_eV": 3.53, "growth_for_these_energies": {"favours_the_defect": "most", "chemical_potentials_from_elements_at_0_K_eV": {"Ar": 0.0}, "in_equilibrium_with": ["elemental Ar"]}}, "bader_charges": {"method": "Bader's partition of r²SCAN+rVV10's density in our DFT code, on VASP's structures and spins, in units of e. They are usually much smaller than formal charges.", "by_the_cell's_charge": {"0": {"guest": -0.04, "nearest_neighbours": [{"element": "Se", "count": 6, "mean_charge": -0.52, "in_the_perfect_crystal": -0.53}]}}}, "second_code": {"method": "Our DFT code repeated the stable states in r²SCAN+rVV10 as single points on VASP's structures and spins, with its own PAW files and its own energies of the elements. It then searched each for a lower electronic state, with the spin free and the atoms held. The structures, the band edges, any change in a larger supercell and any hydrogen-like estimate are taken from the first calculation, so those aren't checked.", "formation_energy_from_the_elements_in_mid_gap": {"VASP_eV": 3.59, "dft_eV": 3.53, "difference_as_percent": -1.7}, "search_by_charge": {"0": "It found no state more than 0.05 eV lower."}}}, "HSE06": {"method": {"name": "HSE06 supercell at one k-point, with the atoms relaxed from where r²SCAN+rVV10 left them after a search in PBEsol, and corrected for its size, with r²SCAN+rVV10's changes of energy in a larger supercell of 114 atoms at four k-points", "program": "Our DFT code, after the semilocal runs in VASP 6.6.1, with our own scripts for the search, the relaxations and the size correction", "known_error": "As it's run here, against 9 measured levels of interstitials (all in Si or Ge), this method was 0.13 eV off on average, or 12% of the gap (28% at worst), where guessing mid-gap is 26% off. Any that it didn't find in the gap (2) count as at its edge. That missed our pass mark, since it lacked over a fifth of the levels. It gave no value for 1 more. The tests of the method as it's run here weren't blind: the calculation, and our rules for which values count, were refined after results on those cases had been seen, though nothing was fitted to them."}, "values": {"host_band_gap_eV": 1.41, "stable_charges": [0], "transition_levels": []}}, "DD-RSH-CAM": {"method": {"name": "DD-RSH-CAM supercell at one k-point, with the atoms relaxed from where r²SCAN+rVV10 left them after a search in PBEsol, and corrected for its size, with r²SCAN+rVV10's changes of energy in a larger supercell of 114 atoms at four k-points", "program": "Our DFT code, after the semilocal runs in VASP 6.6.1, with our own scripts for the search, the relaxations and the size correction", "known_error": "As it's run here, against 9 measured levels of interstitials (all in Si or Ge), this method was 0.23 eV off on average, or 20% of the gap (54% at worst), and mostly too high, where guessing mid-gap is 26% off. Any that it didn't find in the gap (2) count as at its edge. That missed our pass mark, since it lacked over a fifth of the levels. It gave no value for 1 more. The tests of the method as it's run here weren't blind: the calculation, and our rules for which values count, were refined after results on those cases had been seen, though nothing was fitted to them."}, "values": {"host_band_gap_eV": 1.38, "stable_charges": [0], "transition_levels": []}}}, "agreement": "The functionals r²SCAN+rVV10, HSE06 and DD-RSH-CAM agree that this defect stays neutral, with no donor or acceptor level. These results aren't independent: the hybrids start from r²SCAN+rVV10's structures and spins, or from each other's, and try no other charge, and r²SCAN+rVV10 takes HSE06's band edges.", "formation_energy_from_the_elements_in_mid_gap": {"about": "The guest comes from its element at 0 K, and any atom that it replaces returns to its own, so no compound limits their chemical potentials. The Fermi level is in the middle of HSE06's gap, and each method has its own lowest charge there. The elements have r²SCAN's structures and magnetic orders in each method, but for weak moments and moves worth under 0.05 eV, and any change that r²SCAN found in a larger supercell is added in each. Unless it's noted otherwise, the r²SCAN and rev-vdW-DF2 values are VASP's, shifted by our DFT code's difference from it on single points in r²SCAN. The HSE06 value comes from the same code and supercells as its levels, with no dispersion forces. The rev-vdW-DF2 value comes from single points in VASP on r²SCAN's structures and spins, at each charge within 0.5 eV of the lowest in r²SCAN. HSE06's and rev-vdW-DF2's formation energies haven't been checked against measurements.", "r²SCAN+rVV10": {"program": "VASP, shifted towards our DFT code", "charge": 0, "energy_eV": 3.53}, "HSE06": {"program": "our DFT code", "charge": 0, "energy_eV": 3.71, "by_charge_with_fermi_level_at_valence_band_top_eV": {"0": 3.71}}, "rev-vdW-DF2": {"program": "VASP, shifted towards our DFT code", "charge": 0, "energy_eV": 3.4}, "agreement": {"on_the_sign": "they agree", "spread_eV": 0.31, "spread_as_percent_of_the_mean_size": 9}}, "explaining_quantities": {"about": "These are for the first supercell, and the charges that came out stable, except those whose energy is only an estimate. Each functional relaxes from the last one's structure, and stops once it's predicted to gain under 8 meV more (16 in r²SCAN, after its first step), so distances may be a few hundredths of an Å off its own minimum, or still the last one's. One k-point can split bonds that should be equal, by as much as 6% for a soft centre in a narrow gap, and so a splitting of that size doesn't show a real distortion. A guest's move off its site may be false too. Orbitals are Kohn–Sham ones at the supercell's one k-point, which misses the band edges, and count from that functional's own valence-band top with no correction for the cell's charge, so they aren't transition levels. The nearest atoms needn't all be bonded.", "host_band_edges_on_r²SCAN+rVV10's_structure_with_the_mean_potentials_aligned": {"r²SCAN+rVV10": {"valence_band_top_eV": 0.0, "conduction_band_bottom_eV": 0.98}, "HSE06": {"valence_band_top_eV": -0.24, "conduction_band_bottom_eV": 1.15}}, "host_static_permittivity_in_r²SCAN_principal_values": [6.8, 16.4, 16.4], "r²SCAN+rVV10": {"moments_and_shares": "within VASP's atomic spheres", "by_charge": {"0": {"nearest_atoms_Å": {"Se": [2.76, 2.76, 2.76, 2.76, 2.77, 2.77]}, "largest_move_of_a_host_atom_Å": 0.29, "the_cell's_moment_μB": 0, "highest_filled_orbital": {"eV": -0.12, "percent_on_the_guest": 0}, "lowest_empty_orbital": {"eV": 1.23, "percent_on_the_guest": 0}}}}, "HSE06": {"moments_and_shares": "Hirshfeld's and Voronoi's, in our DFT code", "by_charge": {"0": {"nearest_atoms_Å": {"Se": [2.76, 2.77, 2.77, 2.77, 2.77, 2.77]}, "largest_move_of_a_host_atom_Å": 0.28, "the_cell's_moment_μB": 0, "highest_filled_orbital": {"eV": -0.13, "percent_on_the_guest": 0}, "lowest_empty_orbital": {"eV": 1.68, "percent_on_the_guest": 0}}}}, "DD-RSH-CAM": {"moments_and_shares": "Hirshfeld's and Voronoi's, in our DFT code", "by_charge": {"0": {"nearest_atoms_Å": {"Se": [2.77, 2.77, 2.77, 2.77, 2.77, 2.77]}, "largest_move_of_a_host_atom_Å": 0.28, "the_cell's_moment_μB": 0, "highest_filled_orbital": {"eV": -0.11, "percent_on_the_guest": 0}, "lowest_empty_orbital": {"eV": 1.66, "percent_on_the_guest": 0}}}}}, "structure": {"host": {"relaxed_in": "r²SCAN+rVV10", "relaxed_by": "our DFT code", "cell": {"a": 3.305, "c": 13.093}, "sites": [["Mo", "2c", "1/3", "2/3", 0.25], ["Se", "4f", "1/3", "2/3", 0.6234]], "starting_structure": "a calculated one from the Materials Project"}, "defect_in_r²SCAN+rVV10": {"supercell_vectors_Å": [[9.916, 0.0, 0.0], [4.958, 8.588, 0.0], [0.0, 0.0, 13.093]], "the_16_nearest_atoms_from_the_guest_by_charge_Å": {"0": [["Se", 0.0, -2.02, 1.88], ["Se", 0.0, 2.02, -1.88], ["Se", -1.75, 1.01, 1.88], ["Se", 1.75, -1.01, -1.88], ["Se", 1.76, 1.02, 1.88], ["Se", -1.76, -1.02, -1.88], ["Mo", 0.0, 1.92, 3.45], ["Mo", 1.66, -0.96, 3.45], ["Mo", -1.66, 0.96, -3.45], ["Mo", 0.0, -1.92, -3.45], ["Mo", -1.67, -0.96, 3.45], ["Mo", 1.67, 0.96, -3.45], ["Se", -3.3, -1.9, 1.76], ["Se", 3.3, -1.9, 1.75], ["Se", -3.3, 1.9, -1.76], ["Se", 3.3, 1.9, -1.76]]}}}, "notes": {"on all the methods": ["Charges from +2 to −2 were calculated, in a supercell of 54 atoms whose images lie 9.9 Å apart. There, at one mean-value k-point, away from Γ, VASP relaxed 43 defect structures with PBEsol, and then, with r²SCAN+rVV10, the best at each charge that the defect held. A relaxation stops, often at its first step in the second functional, once it is predicted to gain under 4 meV more in the first or 8 meV in the second (16 after its first step), and that gain is counted. One that runs out of steps may have up to 50 meV left. The size correction (after Kumagai and Oba) uses a static permittivity of 6.8 to 16.4 by axis. That correction takes the crystal as uniform, and served for the search's comparisons of sites, structures and spins in PBEsol and r²SCAN+rVV10, and for relaxation energies. For the formation energies and levels it was then replaced, in each functional and supercell, by a like correction for a Gaussian charge in a stack of dielectric slabs, one for each layer, with 0.6 Å of vacuum between them and the same overall permittivities. That includes a dipole across the nearest gap between layers, whose size was matched to the far atoms' potentials. None of the tests against measurements used the slabs. Of the structures in PBEsol, 24 began from random places, at a charge of 0, and two of these came to no usable end. An earlier best structure at each such charge was also relaxed further in PBEsol, towards a tolerance of 0.2 meV. Where PBEsol left other forms near the best there, the lowest few were relaxed in r²SCAN+rVV10 too. Last, two in PBEsol began from the best structure of a nearby charge. That stage found no clearly lower state that is counted. Since the first supercell's size can decide between close structures, one more of them, at a charge of 0, was relaxed in r²SCAN+rVV10 in a larger one too. No clearly lower state came of that.", "At a charge of +2 at least one starting structure didn't settle, or moved atoms too far out for this cell, and is left out. Each layer's mean position in its plane was held, since in a supercell one defect can make whole layers slide, as it couldn't in a large crystal.", "Only its likeliest places and some random ones were calculated, so a lower one may have been missed.", "A guest that takes a host atom's site, and leaves that atom between the others, can count as this defect too, but the search often misses such forms. The values aren't compared with those of the two as separate defects, which may cost less.", "Only the nearest neighbours are listed, so longer bonds may be left out.", "Every value leaves out spin–orbit coupling, which in r²SCAN+rVV10 hardly changes the host's gap.", "The host was relaxed with its symmetry kept. On a coarser k-mesh that both codes took, VASP's gap with the supercell's PAW files differs from our DFT code's in HSE06 by −0.001 eV (−0.1%), and in DD-RSH-CAM by +0.014 eV (+1.0%).", "DD-RSH-CAM's share of exact exchange comes from the electronic permittivity in r²SCAN, and wasn't made self-consistent. Fitted to the screening in the random-phase approximation on r²SCAN's bands, its inverse range is 1.35 Å⁻¹.", "The search can still miss a lower structure. In 91 settled defects of a random sample, twelve further random starting structures at each charge that they held lowered the least energy at some Fermi level by over 0.1 eV in 11, in r²SCAN's first supercell. The median of those falls was 0.4 eV (17% of the gap), and the largest 1.9 eV. Counting unstable charges too, 27 of 424 states fell by over 0.1 eV. This record's search had one more round than was tested there, and how often that still misses a structure wasn't measured.", "To scale any error here, 0.1 eV is 7.2% of this crystal's gap in HSE06. The tests and other runs of ours that the methods' notes cite mostly used earlier builds of the programs."], "on r²SCAN+rVV10": ["Aligned by the mean electrostatic potential, HSE06's valence-band top lies 0.24 eV below r²SCAN+rVV10's, and its conduction-band bottom 0.18 eV above r²SCAN+rVV10's, whose gap is 0.98 eV with the supercell's settings. Unless it is said below, a deep level stays put while those edges move, so its depth changes by that edge's shift.", "With r²SCAN+rVV10, VASP also relaxed the states that are stable or nearly so in a larger supercell, of 114 atoms whose images lie 14.4 Å apart, and corrected them likewise. That changed their energies by +0.12 eV at 0. In that cell they and the perfect crystal were last relaxed with four k-points in place of one, which by itself changed their energies by up to 0.01 eV. The results include those changes, while the structures are the first cell's. Any other charge takes the change of the nearest one that was repeated. Counting from the valence-band top, the first cell alone gave no level in the gap. A still larger cell might move the formation energy by up to as much again, either way.", "The defect is neutral at every Fermi level, with no level in the gap.", "At a charge of 0, it has 6 Se at 2.76 Å.", "With the Fermi level at the valence-band top, the formation energy is 10.42 eV at a charge of +2 and 8.88 eV at +1. By these runs those charges are never stable, and in a larger cell the defect may not keep them.", "The supercell's shape and volume were held, and the strain around this Ar reaches its images, so the formation energies may be too high or too low.", "The chemical potentials rest on energies at 0 K in r²SCAN+rVV10, by our DFT code, of the elements, the host and any competing phases, each relaxed within its symmetry and searched for lower magnetic states in small cells. Those phases were picked from lists of known and predicted crystals by earlier calculations and learned potentials' estimates, so one may have been missed. Unmeasured cells that seem to be only the host with a little of the guest weren't counted."], "on HSE06": ["Our DFT code then relaxed the perfect cell and three of the defect's structures in HSE06, on the same lattice but without dispersion forces. The perfect cell's atoms moved by up to 0.02 Å, which gained 0.16 eV, and the defect's structures were given the same moves beforehand. The valence-band top and the gap of 1.41 eV are HSE06's by our DFT code for the crystal's own cell, whose atoms were relaxed likewise, but on a k-mesh and with its symmetry kept. That widened the gap by 0.02 eV.", "At each structure's end our DFT code searched for a lower electronic state, with the net spin free. The atoms were held in that search, so it can miss a state that is lower only once they have moved. For the states that count it found none more than 0.03 eV lower.", "With r²SCAN+rVV10, VASP also relaxed the states that are stable or nearly so in a larger supercell, of 114 atoms whose images lie 14.4 Å apart, and corrected them likewise. That changed their energies by +0.12 eV at 0. In that cell they and the perfect crystal were last relaxed with four k-points in place of one, which by itself changed their energies by up to 0.01 eV. HSE06 wasn't run in that cell, and its energies at those charges are given the same changes. Any other charge takes the change of the nearest one that was repeated.", "The defect is neutral at every Fermi level, with no level found in the gap. No positive state was found to be stable in the gap. No negative state was found to be stable in the gap.", "Counting from the valence-band top, the study from r²SCAN+rVV10's energies, in HSE06's gap of 1.39 eV on r²SCAN's structure, has no level in the gap.", "At a charge of 0, it has 6 Se at 2.77 Å.", "The defect's own relaxation in HSE06 gained 2.07 eV at +2, 0.04 eV at +1 and 0.01 eV at 0."], "on DD-RSH-CAM": ["Our DFT code then relaxed the perfect cell and three of the defect's structures in DD-RSH-CAM, on the same lattice but without dispersion forces. The perfect cell's atoms moved by up to 0.02 Å, which gained 0.14 eV, and the defect's structures were given the same moves beforehand. The valence-band top and the gap of 1.38 eV are DD-RSH-CAM's by our DFT code for the crystal's own cell, whose atoms were relaxed likewise, but on a k-mesh and with its symmetry kept. That widened the gap by 0.02 eV. DD-RSH-CAM's share of exact exchange falls from 100% at short range to 8% at long range, which is the inverse of the crystal's electronic permittivity, and is half way between at 0.4 Å. Where a band edge is made of d levels whose shell isn't full, DD-RSH-CAM's gap can be far too wide: by 1 to 3 eV in the monoxides from MnO to NiO (Liu et al., 2020, J. Phys.: Condens. Matter 32, 015502). In our tests it is 0.7 eV too wide in TiO₂, whose shell is empty, and in LiCoO₂, whose cobalt has no moment, it is 6.5 eV where HSE06 gives 4.2.", "At each structure's end our DFT code searched for a lower electronic state, with the net spin free. The atoms were held in that search, so it can miss a state that is lower only once they have moved. For the states that count it found none more than 0.03 eV lower.", "With r²SCAN+rVV10, VASP also relaxed the states that are stable or nearly so in a larger supercell, of 114 atoms whose images lie 14.4 Å apart, and corrected them likewise. That changed their energies by +0.12 eV at 0. In that cell they and the perfect crystal were last relaxed with four k-points in place of one, which by itself changed their energies by up to 0.01 eV. DD-RSH-CAM wasn't run in that cell, and its energies at those charges are given the same changes. Any other charge takes the change of the nearest one that was repeated.", "The defect is neutral at every Fermi level, with no level found in the gap. No positive state was found to be stable in the gap. No negative state was found to be stable in the gap.", "Counting from the valence-band top, the study from r²SCAN+rVV10's energies, in HSE06's gap of 1.4 eV, has no level in the gap.", "At a charge of 0, it has 6 Se at 2.77 Å.", "The defect's own relaxation in DD-RSH-CAM gained 0.03 eV at +2, 0.05 eV at +1 and 0.01 eV at 0."]}, "run_times": ["HSE06 single point, with a search for lower states, in our DFT code (54 atoms): 570 s on 8 vCPUs (AMD EPYC).", "HSE06 relaxation, with a search for lower states, in our DFT code, 5 runs (54 to 55 atoms): 230 to 8,164 s each on 8 vCPUs (AMD EPYC, Intel Xeon).", "HSE06 band edges of the host in our DFT code, 2 runs (6 atoms): 6 to 7 s each on 16 vCPUs (AMD EPYC, Intel Xeon).", "HSE06 relaxation of the host's own cell in our DFT code (6 atoms): 10 s on 8 vCPUs (AMD EPYC).", "DD-RSH-CAM single point, with a search for lower states, in our DFT code (54 atoms): 1,022 s on 8 vCPUs (Intel Xeon).", "DD-RSH-CAM relaxation, with a search for lower states, in our DFT code, 4 runs (54 to 55 atoms): 297 to 6,695 s each on 8 vCPUs (AMD EPYC, Intel Xeon).", "DD-RSH-CAM band edges of the host in our DFT code, 2 runs (6 atoms): 10 to 11 s each on 16 vCPUs (Intel Xeon).", "DD-RSH-CAM relaxation of the host's own cell in our DFT code (6 atoms): 13 s on 8 vCPUs (AMD EPYC).", "HSE06 single point of a reference in our DFT code (1 atoms): 5 s on 8 vCPUs (AMD EPYC).", "r²SCAN+rVV10 single point, with a search for lower states, in our DFT code, 2 runs (54 to 55 atoms): 124 to 217 s each on 8 vCPUs (AMD EPYC, Intel Xeon).", "r²SCAN+rVV10 single point of a reference in our DFT code (1 atoms): 8 s on 8 vCPUs (AMD EPYC)."]}